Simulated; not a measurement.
{"formula": "Ba2Ti5O9", "space_group": "Pmm2", "property": "effective masses", "method": {"name": "r²SCAN+U without spin–orbit coupling or phonons, as the bare bands' conductivity masses, averaged over each edge's carriers at 300 K", "program": "The DFT code and BoltzTraP2 26.3.1", "known_error": "We have no test on magnets, whose masses depend strongly on the functional and the U."}, "notes": ["A carrier's mass is the harmonic mean over directions.", "The distance to the next band is the least at one k-point, among the states within 0.1 eV of the edge.", "The moments are held in their order, which a real crystal may have lost at 300 K. Another order, even of nearly the same energy, can halve or double a heavy mass.", "These masses can depend strongly on the U, and with the same U two codes differed by a quarter in one of our tests. Real carriers in such a crystal may hop as small polarons, which are left out.", "The remaining notes are on the crystal's structure and ground state.", "r²SCAN+U can choose the wrong magnetic order, or give one to a crystal that really has none.", "A U can give moments to a compound with one d electron that really has none, as it does the metal SrVO₃, and VO₂, whose ions really pair.", "With a U, an order of the d orbitals can distort a crystal far more than it really does."], "caution": "Some of these results are doubtful; see the notes after them.", "values": {"electron_mass_mₑ": 1.0, "electron_masses_by_direction_mₑ": {"along b": 0.69, "along a": 1.3, "along c": 1.4}, "electron_density_of_states_mass_mₑ": 1.0, "effective_density_of_conduction_states_at_300_K_per_cm3": 2.5e+19, "distance_to_the_next_conduction_band_of_its_spin_eV": 0.15, "hole_mass_mₑ": 1.0, "hole_masses_by_direction_mₑ": {"along c": 0.74, "along b": 0.94, "along a": 2.0}, "hole_density_of_states_mass_mₑ": 0.96, "effective_density_of_valence_states_at_300_K_per_cm3": 2.3e+19, "distance_to_the_next_valence_band_of_its_spin_eV": 0.2}, "structure": {"cell": {"a": 4.041, "b": 12.231, "c": 4.023}, "sites": [["Ba", "2g", 0, 0.3349, 0], ["Ti", "1a", 0, 0, 0.4984], ["Ti", "1c", 0.5, 0, 0.9988], ["Ti", "1d", 0.5, 0.5, 0.4855], ["Ti", "2h", 0.5, 0.1779, 0.4997], ["O", "1a", 0, 0, 0.9997], ["O", "1b", 0, 0.5, 0.511], ["O", "1d", 0.5, 0.5, 0.0204], ["O", "2g", 0, 0.1681, 0.5046], ["O", "2h", 0.5, 0.1683, 0.0076], ["O", "2h", 0.5, 0.3379, 0.5106]], "relaxed_in": "r²SCAN+U (U = 1.4 eV on Ti)", "starting_structure": "a calculated one, made by putting other elements into a structure from the Materials Project or the Crystallography Open Database and relaxing it with the learned potential PET-OMat"}, "ground_state": {"method": "r²SCAN+U", "program": "dft", "energy_above_hull_meV_per_atom": 40, "magnetic_order": "antiferromagnetic"}, "notes_on_the_results": {"notes": ["The gap of these bands, 0.17 eV, is well under HSE06's, 0.37, but HSE06 can overstate the gaps of such compounds, so either may be the nearer.", "The real crystal may be a metal, without these band edges.", "The magnetic cell is twice as large as the crystal's primitive cell. That folds the bands, so the next band can be the same one, brought from another wavevector.", "The remaining notes are on the crystal's structure and ground state.", "The crystal's relaxation began in space group P4/mmm with 16 atoms in the primitive cell, and didn't keep that symmetry.", "The lowest calculated mixture of competing phases rests on the fitted energy of Ti, with which that metal's compounds are usually off by 0.1 eV for each of its atoms, and seldom by over 0.3. Alloys and other metal-rich compounds of Ti are left out in r²SCAN+U, and one of them might lower the mixture.", "Against the structure on which the magnetic orders were first compared, the lowest one's relaxation shifts atoms by up to 0.07 Å."]}, "run_times": {"this_property": ["r²SCAN+U single point with band energies, 5 runs (32 atoms, 216 k-points, spin-polarised): from 71 s (bands at 36 k-points) to 4.0 min (bands at 320 k-points) on 16 vCPUs (AMD EPYC), summing to 15 min.", "BoltzTraP2, band interpolation and Boltzmann transport (32 atoms, 16 bands, 458 irreducible k-points): 7 s on 4 vCPUs (Intel Xeon).", "Together these used 4.1 vCPU-hours."]}}